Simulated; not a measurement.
{"formula": "BeP2", "space_group": "C2/c", "property": "Raman spectrum", "method": {"name": "harmonic modes at Γ, from force constants, Born charges and Raman tensors by perturbation theory in r²SCAN, with Placzek's formula for a powder's areas at 532 nm and 300 K, off resonance", "program": "The DFT code, with our own scripts for the modes, their symmetries and their areas", "known_error": "In our tests on 40 insulators, half of 110 measured Raman lines were met within 1.4%, and nine in ten within 7%; the line of largest area was the one that is measured strongest in 8 of 10 crystals (whose spectra we took from memory), and no efficiency was set against a measured one."}, "notes": ["Strongest means of largest area. Widths aren't calculated, and a narrow line may stand taller.", "Only a few kinds of bond are examined in naming a mode's motion, so it may also stretch others."], "caution": "Some of these results are doubtful; see the notes after them.", "values": {"lines_allowed_by_symmetry": 36, "strongest_line_cm-1": 433, "strongest_line_percent_of_area": 18, "strongest_line_efficiency_1e-9_per_cm_per_sr": 2200, "total_efficiency_1e-9_per_cm_per_sr": 12000, "lines": [{"frequency_cm-1": 136, "symmetry": "Bg", "area_percent_of_strongest": 2, "kinetic_energy_and_motion": "P 95%"}, {"frequency_cm-1": 141, "symmetry": "Ag", "area_percent_of_strongest": 8, "kinetic_energy_and_motion": "P 93%"}, {"frequency_cm-1": 143, "symmetry": "Bg", "area_percent_of_strongest": 14, "kinetic_energy_and_motion": "P 93%"}, {"frequency_cm-1": 148, "symmetry": "Ag", "area_percent_of_strongest": 24, "kinetic_energy_and_motion": "P 91%"}, {"frequency_cm-1": 174, "symmetry": "Bg", "area_percent_of_strongest": 13, "kinetic_energy_and_motion": "P 84%, Be 16%"}, {"frequency_cm-1": 175, "symmetry": "Ag", "area_percent_of_strongest": 12, "kinetic_energy_and_motion": "P 84%, Be 16%"}, {"frequency_cm-1": 191, "symmetry": "Bg", "area_percent_of_strongest": 14, "kinetic_energy_and_motion": "P 89%"}, {"frequency_cm-1": 192, "symmetry": "Ag", "area_percent_of_strongest": 13, "kinetic_energy_and_motion": "P 88%"}, {"frequency_cm-1": 213, "symmetry": "Bg", "area_percent_of_strongest": 2, "kinetic_energy_and_motion": "P 86%"}, {"frequency_cm-1": 221, "symmetry": "Bg", "area_percent_of_strongest": 11, "kinetic_energy_and_motion": "P 89%"}, {"frequency_cm-1": 226, "symmetry": "Ag", "area_percent_of_strongest": 14, "kinetic_energy_and_motion": "P 87%"}, {"frequency_cm-1": 263, "symmetry": "Bg", "area_percent_of_strongest": "<1", "kinetic_energy_and_motion": "P 84%, Be 16%"}, {"frequency_cm-1": 267, "symmetry": "Ag", "area_percent_of_strongest": 2, "kinetic_energy_and_motion": "P 83%, Be 17%"}, {"frequency_cm-1": 303, "symmetry": "Bg", "area_percent_of_strongest": 7, "kinetic_energy_and_motion": "P 92%"}, {"frequency_cm-1": 359, "symmetry": "Bg", "area_percent_of_strongest": "<1", "kinetic_energy_and_motion": "P 94%"}, {"frequency_cm-1": 374, "symmetry": "Ag", "area_percent_of_strongest": 42, "kinetic_energy_and_motion": "P 89%"}, {"frequency_cm-1": 407, "symmetry": "Bg", "area_percent_of_strongest": 2, "kinetic_energy_and_motion": "P 88%; stretches P–P"}, {"frequency_cm-1": 407, "symmetry": "Ag", "area_percent_of_strongest": 8, "kinetic_energy_and_motion": "P 90%; stretches P–P"}, {"frequency_cm-1": 433, "symmetry": "Ag", "area_percent_of_strongest": 100, "kinetic_energy_and_motion": "P 97%; stretches P–P"}, {"frequency_cm-1": 441, "symmetry": "Bg", "area_percent_of_strongest": 18, "kinetic_energy_and_motion": "P 92%; stretches P–P"}, {"frequency_cm-1": 453, "symmetry": "Ag", "area_percent_of_strongest": 3, "kinetic_energy_and_motion": "P 97%; stretches P–P"}, {"frequency_cm-1": 465, "symmetry": "Bg", "area_percent_of_strongest": 6, "kinetic_energy_and_motion": "P 98%; stretches P–P"}, {"frequency_cm-1": 467, "symmetry": "Ag", "area_percent_of_strongest": 27, "kinetic_energy_and_motion": "P 93%; stretches P–P"}, {"frequency_cm-1": 469, "symmetry": "Bg", "area_percent_of_strongest": 19, "kinetic_energy_and_motion": "P 94%; stretches P–P"}, {"frequency_cm-1": 551, "symmetry": "Bg", "area_percent_of_strongest": 2, "kinetic_energy_and_motion": "Be 83%, P 17%; stretches Be–P"}, {"frequency_cm-1": 552, "symmetry": "Ag", "area_percent_of_strongest": 3, "kinetic_energy_and_motion": "Be 87%; stretches Be–P"}, {"frequency_cm-1": 559, "symmetry": "Ag", "area_percent_of_strongest": 42, "kinetic_energy_and_motion": "Be 79%, P 21%; stretches Be–P"}, {"frequency_cm-1": 560, "symmetry": "Bg", "area_percent_of_strongest": 42, "kinetic_energy_and_motion": "Be 79%, P 21%; stretches Be–P"}, {"frequency_cm-1": 593, "symmetry": "Bg", "area_percent_of_strongest": 4, "kinetic_energy_and_motion": "Be 79%, P 21%; stretches Be–P"}, {"frequency_cm-1": 594, "symmetry": "Ag", "area_percent_of_strongest": 6, "kinetic_energy_and_motion": "Be 75%, P 25%; stretches Be–P"}, {"frequency_cm-1": 609, "symmetry": "Bg", "area_percent_of_strongest": 17, "kinetic_energy_and_motion": "Be 84%, P 16%; stretches Be–P"}, {"frequency_cm-1": 617, "symmetry": "Ag", "area_percent_of_strongest": 14, "kinetic_energy_and_motion": "Be 84%, P 16%; stretches Be–P"}, {"frequency_cm-1": 641, "symmetry": "Ag", "area_percent_of_strongest": 1, "kinetic_energy_and_motion": "Be 89%; stretches Be–P"}, {"frequency_cm-1": 642, "symmetry": "Bg", "area_percent_of_strongest": 23, "kinetic_energy_and_motion": "Be 76%, P 24%; stretches Be–P"}, {"frequency_cm-1": 665, "symmetry": "Bg", "area_percent_of_strongest": 12, "kinetic_energy_and_motion": "Be 76%, P 24%; stretches Be–P"}, {"frequency_cm-1": 665, "symmetry": "Ag", "area_percent_of_strongest": 13, "kinetic_energy_and_motion": "Be 77%, P 23%; stretches Be–P"}], "optical_modes_by_where_symmetry_allows_them": {"Raman": "17Ag + 19Bg", "infrared": "16Au + 17Bu"}, "mean_electronic_permittivity": 9.05}, "structure": {"cell": {"a": 10.041, "b": 10.04, "c": 7.923, "beta": 108.42}, "sites": [["Be", "8f", 0.0835, 0.1864, 0.0765], ["Be", "8f", 0.1703, 0.4394, 0.4269], ["P", "4e", 0, 0.067, 0.25], ["P", "4e", 0, 0.5578, 0.25], ["P", "8f", 0.0807, 0.312, 0.5796], ["P", "8f", 0.1659, 0.064, 0.9158], ["P", "8f", 0.2462, 0.3122, 0.2531]], "relaxed_in": "r²SCAN", "starting_structure": "a calculated one from the Materials Project"}, "ground_state": {"method": "r²SCAN", "program": "dft", "energy_above_hull_meV_per_atom": 0, "magnetic_order": "none"}, "notes_on_the_results": {"notes": ["In the vibration at 433 cm⁻¹, with the largest move of an atom taken as 0.1 Å, the first-order changes of length include +0.01 to +0.09 Å for Be–P (2.12 to 2.19 Å long, and changing most at 2.18) and −0.13 to −0.06 Å for P–P (2.20 to 2.21 Å long).", "With a least direct gap of only 1.16 eV in r²SCAN, the Raman strengths are rough, and in our test a gap of 1.2 eV gave ZnO the wrong strongest line. They grow fast as a gap narrows, so any error in the gap shows in them, and a laser of 2.33 eV that is near the real gap, or above it, gives other strengths, by resonance.", "A separate calculation of its harmonic spectrum, by frozen waves, found no imaginary mode at its own wavevectors.", "The remaining notes are on the crystal's structure and ground state.", "At its size, the gap in r²SCAN is typically 20 to 40% too narrow, by our tests, and can be under half the real one."]}, "run_times": {"this_property": ["r²SCAN DFPT Γ-point phonons, permittivity and Born charges with their ground state (24 atoms, 60 k-points, further k-points of its own for the field's response): 52 s on 16 vCPUs (AMD EPYC).", "r²SCAN DFPT Raman tensors and χ⁽²⁾ with their ground state (24 atoms, 48 k-points, 294-point k-mesh for the density and further k-points of its own for the field's response): 5.7 min on 16 vCPUs (AMD EPYC).", "Together these used 1.8 vCPU-hours."]}}